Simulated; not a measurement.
{"formula": "CsTlCO3", "space_group": "C2/m", "property": "effective masses", "method": {"name": "r²SCAN without spin–orbit coupling or phonons, as the bare bands' conductivity masses, averaged over each edge's carriers at 300 K", "program": "The DFT code and BoltzTraP2 26.3.1", "known_error": "We have no test on bands as narrow as its holes', whose masses depend strongly on the functional, and whose real carriers often hop as small polarons, while in our tests the electrons' masses of 12 semiconductors were 8% off HSE06's."}, "notes": ["A carrier's mass is the harmonic mean over directions.", "The distance to the next band is the least at one k-point, among the states within 0.1 eV of the edge.", "Spin–orbit coupling on its heavy atoms can change the masses markedly.", "Coordinates of k are in the reciprocal axes of the conventional cell.", "The remaining notes are on the crystal's structure and ground state.", "The gap in r²SCAN is typically 20 to 30% too narrow, by our tests."], "caution": "Some of these results are doubtful; see the notes after them.", "structure": {"cell": {"a": 13.872, "b": 5.341, "c": 8.811, "beta": 127.58}, "sites": [["Cs", "4i", 0.0854, 0, 0.2826], ["Tl", "4i", 0.3343, 0, 0.2261], ["C", "4i", 0.3285, 0, 0.8774], ["O", "4i", 0.2912, 0, 0.7055], ["O", "8j", 0.1524, 0.2914, 0.031]], "relaxed_in": "r²SCAN", "starting_structure": "a calculated one, made by putting other elements into a structure from the Materials Project or the Crystallography Open Database and relaxing it with the learned potential PET-OMat"}, "values": {"electron_mass_mₑ": 1.2, "electron_masses_by_direction_mₑ": {"along b": 0.55, "at 14° from the normal to the bc plane": 1.6, "at 14° from c": 6.4}, "electron_density_of_states_mass_mₑ": 2.3, "effective_density_of_conduction_states_at_300_K_per_cm3": 9e+19, "conduction_bottom_at": "near k = (0, 0.49, 0)", "distance_to_the_next_conduction_band_eV": 0.69, "hole_mass_mₑ": 6.3, "hole_masses_by_direction_mₑ": {"at 13° from the normal to the ab plane": 4.5, "along b": 4.8, "at 13° from a": 21}, "hole_density_of_states_mass_mₑ": 15, "effective_density_of_valence_states_at_300_K_per_cm3": 1.5e+21, "valence_top_at": "zone-boundary point k = (1, 0, −0.5)", "distance_to_the_next_valence_band_eV": 0.0}, "ground_state": {"method": "r²SCAN", "program": "dft", "energy_above_hull_meV_per_atom": 0, "magnetic_order": "none"}, "notes_on_the_results": {"notes": ["HSE06 puts the valence top near k = (0, 0.4, 0), so the holes' masses may differ from these."]}, "run_times": {"this_property": ["r²SCAN single point with band energies, 5 runs (12 atoms, 45 k-points): from 6 s (bands at 261 k-points) to 20 s (bands at 320 k-points) on 16 vCPUs, summing to 65 s.", "r²SCAN single point with band energies (12 atoms, 45 k-points, bands at 2 k-points): 16 s on 4 vCPUs (Intel Xeon).", "BoltzTraP2, band interpolation and Boltzmann transport (12 atoms, 4 bands, 586 irreducible k-points): 6 s on 4 vCPUs (AMD EPYC).", "Together these used 19 vCPU-minutes."]}}